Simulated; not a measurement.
{"formula": "C18H16N2S2", "space_group": "P-1", "property": "orbital make-up of the electronic states", "method": {"name": "r²SCAN+rVV10, with Löwdin's projections of the states", "program": "our DFT code", "known_error": "In our tests on 61 crystals, our DFT code and VASP agreed within 0.05 eV on a centre and 1 point on a share nine times in ten, but another choice of orbitals often changes a share by 10 to 60% of itself, and typically moves a centre by 0.1 eV, or by 0.3 for an early metal's d and 0.7 for a metal's p."}, "notes": ["Our DFT code projects the states on free atoms' orbitals, made orthogonal by Löwdin's method, and our own script averages over energy, so counts and shares are approximate.", "A shell's centre is the mean energy of the middle 80% of its filled states, over all its element's atoms, and its marks are the means around their 10% and 90% points. Its count includes its share of the bonds, so a formally empty shell has one too.", "What a shell has below the lowest energy that is counted, as in the 2s bands of N, O and F, is left out, so its count can be short.", "Energies are from the valence-band top, and states are counted down to −12 eV. A shell may have gaps between its marks, so its centre is a mean and needn't be a level. Weight in a distant band can pull a mark far out, and the centre too.", "The shares of the highest filled and the lowest empty state are means over any states that are degenerate with them. Those within 0.3 eV can differ, since a flatter band nearby can outweigh that state.", "The rest of the states lies in shells that aren't named, such as most elements' outer s, or in no orbital, as between the atoms."], "caution": "The crystal's structure or ground state is in some doubt; see the notes after the results.", "values": {"filled_shells": {"C 2p": {"electrons_per_atom": 2.8, "centre_eV": -5.16, "lower_mark_eV": -9.1, "upper_mark_eV": -1.6}, "H 1s": {"electrons_per_atom": 0.6, "centre_eV": -5.58, "lower_mark_eV": -9.2, "upper_mark_eV": -3.3}, "N 2p": {"electrons_per_atom": 3.2, "centre_eV": -3.87, "lower_mark_eV": -9.3, "upper_mark_eV": -0.5}, "S 3p": {"electrons_per_atom": 3.9, "centre_eV": -3.02, "lower_mark_eV": -6.7, "upper_mark_eV": -0.3}}, "shares_within_0.3_eV_of_the_valence_band_top_percent": {"S 3p": 49, "C 2p": 29, "N 2p": 17, "H 1s": 3, "the rest": 1}, "shares_within_0.3_eV_of_the_conduction_band_bottom_percent": {"C 2p": 78, "N 2p": 15, "H 1s": 3, "the rest": 3}, "shares_of_the_highest_filled_state_percent": {"S 3p": 55, "C 2p": 23, "N 2p": 17, "H 1s": 3, "the rest": 1}, "shares_of_the_lowest_empty_state_percent": {"C 2p": 78, "N 2p": 16, "H 1s": 3, "the rest": 3}}, "structure": {"cell": {"a": 7.305, "b": 10.071, "c": 10.562, "alpha": 106.12, "beta": 103.9, "gamma": 96.01}, "sites": [["C", "2i", 0.1175, 0.3956, 0.0985], ["C", "2i", 0.1941, 0.1467, 0.7993], ["C", "2i", 0.2109, 0.9073, 0.6636], ["C", "2i", 0.2178, 0.2807, 0.3111], ["C", "2i", 0.2201, 0.0508, 0.6714], ["C", "2i", 0.2267, 0.8039, 0.5522], ["C", "2i", 0.2467, 0.0892, 0.5587], ["C", "2i", 0.2568, 0.1798, 0.3784], ["C", "2i", 0.2502, 0.8403, 0.4369], ["C", "2i", 0.2581, 0.2179, 0.5188], ["C", "2i", 0.255, 0.981, 0.4424], ["C", "2i", 0.2695, 0.0308, 0.3317], ["C", "2i", 0.2721, 0.363, 0.5845], ["C", "2i", 0.2691, 0.7457, 0.3164], ["C", "2i", 0.3026, 0.9384, 0.2171], ["C", "2i", 0.2969, 0.7956, 0.2124], ["C", "2i", 0.3573, 0.9779, 0.103], ["C", "2i", 0.3224, 0.6194, 0.7828], ["H", "2i", 0.0222, 0.4505, 0.1504], ["H", "2i", 0.0585, 0.3672, -0.0127], ["H", "2i", 0.0893, 0.2121, 0.7762], ["H", "2i", 0.1451, 0.0851, 0.8589], ["H", "2i", 0.1877, 0.879, 0.7513], ["H", "2i", 0.1811, 0.635, 0.7329], ["H", "2i", 0.2192, 0.695, 0.5502], ["H", "2i", 0.2588, 0.4619, 0.1307], ["H", "2i", 0.2323, 0.9607, 0.015], ["H", "2i", 0.2682, 0.6364, 0.3106], ["H", "2i", 0.3278, 0.2176, 0.8644], ["H", "2i", 0.3219, 0.7238, 0.123], ["H", "2i", 0.359, 0.6714, 0.8934], ["H", "2i", 0.4275, 0.0872, 0.1349], ["H", "2i", 0.4555, 0.9119, 0.0672], ["H", "2i", 0.4298, 0.6604, 0.7407], ["N", "2i", 0.2195, 0.4139, 0.3792], ["N", "2i", 0.2588, 0.4557, 0.5154], ["S", "2i", 0.1376, 0.2308, 0.1308], ["S", "2i", 0.3199, 0.4362, 0.7639]], "relaxed_in": "r²SCAN+rVV10", "starting_structure": "a measured one from the Crystallography Open Database"}, "ground_state": {"method": "r²SCAN+rVV10", "program": "our DFT code", "energy_above_hull_meV_per_atom": 199, "magnetic_order": "none"}, "notes_on_the_results": {"notes": ["The remaining notes are on the crystal's structure and ground state.", "In our tests on crystals of molecules, so narrow a gap in r²SCAN+rVV10 was typically 25 to 40% narrower than HSE06's, which may itself be too narrow."]}, "run_times": {"this_property": ["Our DFT code, r²SCAN+rVV10 single point with density of states (76 atoms, 36 k-points, 288-point k-mesh for the density of states): 6.1 min on 16 vCPUs (Intel Xeon)."]}}